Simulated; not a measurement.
{"formula": "BiCuOSe", "space_group": "P4/nmm", "property": "relaxed structure and ground state", "method": {"name": "B3LYP", "program": "dft", "in_general": "The crystal is relaxed with density functional theory in a plane-wave PAW code, using B3LYP, a hybrid functional that was fitted to molecules, with a fifth of exact exchange, with spin. DFT starts from a learned potential's guess (PET-MAD or PET-OMat) where that lies near the starting structure, and from the starting structure too where the guess goes far. A few collinear magnetic orders are tried wherever a moment survives, and the relaxation keeps the starting symmetry unless such an order lowers it. All this is at 0 K, for perfectly ordered crystals, without zero-point energy, spin–orbit coupling, a Hubbard U or long-range dispersion forces. Here r²SCAN relaxes each crystal first and searches its magnetic orders. B3LYP then relaxes it again on a coarser k-mesh, and its energy is corrected to the usual mesh by the change that r²SCAN shows between the two. In HSE06, where we tested it, that leaves an error of about 2 meV per atom in an insulator, and up to 20 in a metal. Where both functionals give a crystal no moments and a gap of over 0.15 eV, and r²SCAN shows that the coarser mesh displaces its structure, that is corrected in the same way.", "caveats": ["Spin–orbit coupling, which is left out, may narrow or close this gap. In our tests on 266 insulators with bismuth, pooled over methods from PBE and r²SCAN to hybrids and G₀W₀, it took 0.45 eV off the gap in the median, and up to 1.7."]}, "values": {"volume_Å3_per_atom": 18.33, "density_g_per_cm3": 8.32, "formation_energy_eV_per_atom": -0.658, "band_gap_eV": 1.33, "least_direct_gap_eV": 1.38, "magnetic_order": "none"}, "structure": {"origin_choice": 2, "cell": {"a": 3.973, "c": 9.286}, "sites": [["Bi", "2c", 0.25, 0.25, 0.3653], ["Cu", "2a", 0.75, 0.25, 0], ["O", "2b", 0.75, 0.25, 0.5], ["Se", "2c", 0.25, 0.25, 0.8252]], "relaxed_in": "B3LYP", "starting_structure": "a calculated one from the Materials Project", "before_relaxation": {"space_group": "P4/nmm", "origin_choice": 2, "cell": {"a": 3.95, "c": 9.068}, "sites": [["Bi", "2c", 0.25, 0.25, 0.3602], ["Cu", "2a", 0.75, 0.25, 0], ["O", "2b", 0.75, 0.25, 0.5], ["Se", "2c", 0.25, 0.25, 0.8272]]}}, "notes_on_the_results": {"notes": ["Relaxed BiCuOSe: space group P4/nmm, 8 atoms in the primitive cell, 18.33 Å³ per atom, 8.32 g/cm³", "Neighbours: Bi has 4 O at 2.35 Å and 4 Se at 3.32 Å. Cu has 4 Se at 2.57 Å and 4 Cu at 2.81 Å [CuSe₄ tetrahedron, angles 102 to 114°]. O has 4 Bi at 2.35 Å. Se has 4 Cu at 2.57 Å and 4 Bi at 3.32 Å. The shortest Bi–Bi distance is 3.76 Å and Bi–Cu 3.93 Å.", "The strongest bonds, judged by their lengths, form layers, but the longer bonds between those, of which the shortest is Bi–Se at 3.32 Å, add up to enough for the network to count as three-dimensional.", "Formation energy: −0.658 eV per atom, from rhombohedral Bi (space group R-3m), fcc Cu (space group Fm-3m), O₂ molecules and trigonal Se (space group P3_121).", "Magnetism: no moments. No lower state with moments came from a search in r²SCAN, or from a start with high spins in B3LYP.", "r²SCAN had relaxed the crystal to 17.32 Å³ per atom.", "Band gap (B3LYP): 1.33 eV, indirect, from a point near k = (0.27, 0, 0.5) to Z. The least direct gap is 1.38 eV, at Z. Spin–orbit coupling, which is left out, may narrow or close this gap. In our tests on 266 insulators with bismuth, pooled over methods from PBE and r²SCAN to hybrids and G₀W₀, it took 0.45 eV off the gap in the median, and up to 1.7. On this structure r²SCAN's gap is 0.41 eV, and its least direct gap is 0.44 eV. Here k is in the reciprocal axes of the conventional cell."]}, "run_times": {"this_calculation": ["r²SCAN single point, 4 runs (8 atoms): from 5 s (64 k-points) to 10 s (256 k-points) on 4 vCPUs (AMD EPYC), summing to 32 s.", "r²SCAN relaxation, 2 runs (8 atoms): 8 s (128 k-points, 6 steps) and 16 s (256 k-points, 5 steps) on 4 vCPUs (AMD EPYC).", "B3LYP single point, 3 runs (8 atoms): from 12 s (64 k-points) to 16 s (147 k-points) on 16 vCPUs (AMD EPYC), summing to 44 s.", "B3LYP single point, 2 runs (8 atoms, 64 k-points): 37 s and 46 s (spin-polarised) on 16 vCPUs.", "PBEsol+U single point (8 atoms, 16 k-points, spin-polarised): 6 s on 4 vCPUs (AMD EPYC).", "B3LYP relaxation (8 atoms, 64 k-points, 7 steps): 2.6 min on 16 vCPUs (Intel Xeon).", "r²SCAN single point with band energies, 3 runs (8 atoms, 144 k-points): from 7 s (bands at 5 k-points) to 15 s (bands at 105 k-points) on 4 vCPUs (AMD EPYC), summing to 31 s.", "B3LYP single point with band energies (8 atoms, 147 k-points, bands at 5 k-points): 25 s on 16 vCPUs (AMD EPYC).", "Together these used 89 vCPU-minutes."]}}